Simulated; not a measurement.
{"formula": "MnNb4O12", "space_group": "P1", "property": "magnetic ordering temperature, exchange couplings and magnons", "method": {"name": "r²SCAN+U (U = 1.7 eV on Mn) fit to collinear orders' energies, with a classical Monte Carlo", "program": "The DFT code and UppASD 6.0.2", "known_error": "On oxides and fluorides with a U it was mostly too low, and came within a quarter of the measured ordering temperature for 7 of 9 in our first test but only 1 of 11 in a second, where it gave 0.1 to 2 times the measured one, and it was far too high for a ferromagnetic iodide."}, "notes": ["The couplings are from the energies of collinear orders, with the relaxed crystal held. 14 runs were made, in cells of up to 34 atoms. The k-meshes have 24 to 27 points.", "The magnons are from linear spin-wave theory without anisotropy.", "The Curie–Weiss temperature is much rougher than an ordering temperature, and can have the wrong sign where couplings compete.", "A coupling's neighbours are the number of such pairs that an atom of its first site has, on average.", "With the same couplings, quantum spins S would have mean-field and Curie–Weiss temperatures (S + 1)/S times as large as these classical ones.", "With a U the couplings and magnons may still be too strong. Classical spins order too low, which can hide that in the temperature.", "The remaining notes are on the crystal's structure and ground state.", "In our tests on oxides, the gap in r²SCAN with a U missed measured ones by 0.5 eV on average, and was about as often too wide as too narrow.", "r²SCAN+U can choose the wrong magnetic order, or give one to a crystal that really has none."], "structure": {"cell": {"a": 5.067, "b": 5.544, "c": 7.592, "alpha": 83.86, "beta": 88.9, "gamma": 89.72}, "sites": [["Mn", "1a", 0.0003, -0.001, 0.0002], ["Nb", "1a", 0.0119, 0.6032, 0.7944], ["Nb", "1a", 0.4707, 0.1175, 0.2945], ["Nb", "1a", 0.5098, 0.1384, 0.7801], ["Nb", "1a", 0.9732, 0.6076, 0.3171], ["O", "1a", 0.1029, 0.6827, 0.0587], ["O", "1a", 0.1865, 0.9547, 0.7784], ["O", "1a", 0.1899, 0.3416, 0.3588], ["O", "1a", 0.2998, 0.8417, 0.3687], ["O", "1a", 0.3232, 0.138, 0.055], ["O", "1a", 0.3353, 0.4616, 0.7553], ["O", "1a", 0.6047, 0.1281, 0.5534], ["O", "1a", 0.6851, 0.4496, 0.2565], ["O", "1a", 0.7236, 0.8578, 0.8804], ["O", "1a", 0.8155, 0.9711, 0.2159], ["O", "1a", 0.8363, 0.3024, 0.8892], ["O", "1a", 0.8769, 0.6437, 0.5706]], "relaxed_in": "r²SCAN+U (U = 1.7 eV on Mn)", "starting_structure": "a calculated one from the Materials Project"}, "values": {"neel_temperature_K": 3.3, "mean_field_temperature_K": 6.0, "curie_weiss_temperature_K": -6.5, "model_keeps_the_order": true, "magnon_bandwidth_meV": 1.1, "fastest_magnon_speed_km_per_s": 0.66, "slowest_magnon_speed_km_per_s": 0.23, "mean_spins_with_what_they_induce_μB": {"Mn": 3.0}, "chief_couplings": [{"pair": "Mn–Mn", "distance_Å": 5.07, "neighbours": 2, "spins": "opposed", "J_meV": -0.55}, {"pair": "Mn–Mn", "distance_Å": 5.54, "neighbours": 2, "spins": "opposed", "J_meV": -0.22}, {"pair": "Mn–Mn", "distance_Å": 7.49, "neighbours": 2, "spins": "parallel", "J_meV": -0.02}, {"pair": "Mn–Mn", "distance_Å": 7.59, "neighbours": 2, "spins": "opposed", "J_meV": -0.04}, {"pair": "Mn–Mn", "distance_Å": 8.91, "neighbours": 2, "spins": "parallel", "J_meV": 0.0}, {"pair": "Mn–Mn", "distance_Å": 9.05, "neighbours": 2, "spins": "parallel", "J_meV": -0.01}]}, "ground_state": {"method": "r²SCAN+U", "program": "dft", "energy_above_hull_meV_per_atom": 53, "magnetic_order": "antiferromagnetic"}, "notes_on_the_results": {"notes": ["They are fitted to E = −Σ J e·e over pairs of unit vectors, so a positive J favours parallel spins. There are 6 couplings, out to 9.0 Å, which take in those of longer bonds. The fit has no separate term for one bond within that reach, at 7.53 Å, so its coupling is either missing or taken in by others. The fit misses the energies by 0.00 meV per spin, where those energies span 1.6 meV per spin.", "All of one atom's couplings add up to: Mn +1.55 meV. In such a sum each counts as positive where it favours this order. In the model, parallel spins lie 1.6 meV per spin above this order, with the structure held.", "In the model this order is stable against every small turn, so no spiral, canting or other order lies lower."]}, "run_times": {"this_property": ["r²SCAN+U single point, 14 runs (34 atoms, spin-polarised): from 16 s (3×3×3 k-mesh) to 25 s (24 k-points) on 16 vCPUs, summing to 4.8 min.", "UppASD, classical Heisenberg Monte Carlo temperature scan with the model's ground state and spin waves (2 spins and 12 couplings per cell, supercells of some thousands of spins): 35 s on 16 vCPUs (AMD EPYC).", "Together these used 87 vCPU-minutes."]}}